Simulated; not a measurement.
{"formula": "Rh2As", "space_group": "Fm-3m", "property": "surface energy and work function", "of": {"face": "(1 0 0)", "terminations": ["2 Rh, with As at 1.42 Å beneath it as cut", "As, with 2 Rh at 1.42 Å beneath it as cut"]}, "method": {"name": "r²SCAN on a slab", "program": "dft", "known_error": "In our r²SCAN tests, work functions were 0.2 eV too low on average and up to 0.7 (37 faces of 16 crystals), and five elements' mean surface energies within 21% of measurement; compounds' are untested."}, "notes": ["The surface stress is rough: in our test on one face of a metal, it went from 0.8 to 1.9 N/m with the mesh and the thickness.", "The cut breaks 24.7 Rh–As (2.46 Å) and 12.3 Rh–Rh (2.85 Å) bonds per nm², for the two new faces together.", "The slab's two sides differ, so its energy and stress are their means, and any pair of numbers is in the order of the terminations.", "The slab is bare and stoichiometric. A learned potential (PET-OMat) chose its cut and starting positions, from which r²SCAN relaxed it, with its middle held. A reconstruction may have been missed, and no other thickness was tried."], "structure": {"cell": {"a": 5.692}, "sites": [["Rh", "8c", 0.25, 0.25, 0.25], ["As", "4a", 0, 0, 0]], "relaxed_in": "r²SCAN", "starting_structure": "a calculated one from the Materials Project", "slab": {"atoms": 30, "thickness_A": 14.2, "surface_cell": {"a": 5.69, "b": 5.69, "gamma": 90.0}}}, "values": {"mean_surface_energy_J_per_m2": 1.87, "work_function_eV": [4.66, 4.6], "mean_tensile_surface_stress_averaged_over_directions_N_per_m": 2.7, "outer_atoms_move_out_from_slab_middle_A": [{"Rh": -0.17}, {"As": -0.09}]}, "ground_state": {"method": "r²SCAN", "program": "dft", "energy_above_hull_meV_per_atom": 0, "magnetic_order": "none"}, "notes_on_the_results": {"notes": ["Relaxing doubles the face's cell.", "Another cut of this face gives 1.77 J/m²."]}, "run_times": {"this_property": ["The learned potential PET-OMat, first guess at the structure, which DFT may not use (3 atoms): 10 s on 4 vCPUs (Intel Xeon).", "The learned potential PET-OMat, screening and relaxations of candidate slabs, 3 runs (at most 112 atoms): from 30 s (1 face) to 80 s (7 faces) on 16 vCPUs (AMD EPYC), summing to 2.4 min.", "r²SCAN relaxation in a fixed cell, 4 runs (cell with vacuum, 4 steps): from 8 s (15 atoms, 81 k-points) to 32 s (30 atoms, 49 k-points) on 16 vCPUs (AMD EPYC), summing to 97 s.", "r²SCAN single point, 4 runs: from 26 s (3 atoms, 3,920 k-points) to 50 s (3 atoms, 4,620 k-points) on 4 vCPUs (AMD EPYC), summing to 2.4 min.", "r²SCAN single point, 3 runs (cell with vacuum): from 27 s to 51 s (both of those: 30 atoms, 100 k-points) on 16 vCPUs (AMD EPYC), summing to 2.1 min.", "Together these used 1.8 vCPU-hours.", "These runs were for 4 cuts of its faces together."]}}